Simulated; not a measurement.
{"formula": "Ti2GeH", "space_group": "I4/mcm", "property": "electric field gradients and quadrupole couplings", "method": {"name": "r²SCAN", "program": "dft", "known_error": "In our tests on 74 crystals, 83 quadrupole couplings of various elements lay typically 10% from the measured ones, and within 25% four times in five, though small ones can be far off."}, "notes": ["The gradients are for atoms at rest. Vzz is the tensor's principal value of largest size. A coupling is the size of eQVzz/h, for the isotope's tabulated quadrupole moment Q (Stone, IAEA, INDC(NDS)-0833, 2021).", "Our tests had no ²H."], "caution": "Some of these results are doubtful; see the notes after them.", "values": {"sites": {"Ti": {"Vzz_1e21_V_per_m2": -1.82, "asymmetry": 0.98, "isotope": "49Ti", "quadrupole_coupling_size_MHz": 10.9, "highest_NQR_line_MHz": 2.09}, "Ge": {"Vzz_1e21_V_per_m2": 12.9, "asymmetry": 0.0, "isotope": "73Ge", "quadrupole_coupling_size_MHz": 61.3, "highest_NQR_line_MHz": 10.2}, "H": {"Vzz_1e21_V_per_m2": 0.3, "asymmetry": 0.0, "isotope": "2H", "quadrupole_coupling_size_MHz": 0.021, "highest_NQR_line_MHz": 0.015}}}, "structure": {"cell": {"a": 6.188, "c": 5.222}, "sites": [["Ti", "8h", 0.1587, 0.6587, 0], ["Ge", "4a", 0, 0, 0.25], ["H", "4b", 0, 0.5, 0.25]], "relaxed_in": "r²SCAN", "starting_structure": "a calculated one, made by putting other elements into a structure from the Materials Project or the Crystallography Open Database and relaxing it with the learned potential PET-OMat"}, "ground_state": {"method": "r²SCAN", "program": "dft", "energy_above_hull_meV_per_atom": 0, "magnetic_order": "none"}, "notes_on_the_results": {"notes": ["At Ge and H, a coarser mesh of k-points may change the gradient by up to a quarter, or by 0.04 × 10²¹ V/m² where it is small.", "Where the asymmetry is near 1, Vzz's sign and axis say little."]}, "run_times": {"this_property": ["r²SCAN single point with electric field gradients (8 atoms, 16×16×16 k-mesh): 11 s on 16 vCPUs (Intel Xeon).", "r²SCAN single point with electric field gradients (8 atoms, 1,944 k-points): 26 s on 4 vCPUs (Intel Xeon).", "Together these used 4.7 vCPU-minutes."]}}